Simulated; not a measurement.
{"formula": "CaO", "space_group": "P6_3/mmc", "property": "effective masses", "method": {"name": "r²SCAN without spin–orbit coupling or phonons, as the bare bands' conductivity masses, averaged over each edge's carriers at 300 K", "program": "The DFT code and BoltzTraP2 26.3.1", "known_error": "In our tests against HSE06 with spin–orbit coupling, r²SCAN's mean masses were 8% off for the electrons of 12 semiconductors and 13% off for the holes of nine, which were mostly too light."}, "notes": ["A carrier's mass is the harmonic mean over directions.", "The distance to the next band is the least at one k-point, among the states within 0.1 eV of the edge.", "The remaining notes are on the crystal's structure and ground state.", "The gap in r²SCAN is typically 20 to 30% too narrow, by our tests."], "structure": {"cell": {"a": 3.981, "c": 4.77}, "sites": [["Ca", "2c", "1/3", "2/3", 0.25], ["O", "2d", "1/3", "2/3", 0.75]], "relaxed_in": "r²SCAN", "starting_structure": "a calculated one from the Alexandria database"}, "values": {"electron_mass_mₑ": 0.45, "electron_masses_by_direction_mₑ": {"in the ab plane": 0.41, "along c": 0.59}, "electron_density_of_states_mass_mₑ": 0.45, "effective_density_of_conduction_states_at_300_K_per_cm3": 7.7e+18, "conduction_bottom_at": "Γ", "distance_to_the_next_conduction_band_eV": 3.04, "hole_mass_mₑ": 0.98, "hole_masses_by_direction_mₑ": {"in the ab plane": 3.1, "along c": 0.41}, "hole_density_of_states_mass_mₑ": 1.5, "effective_density_of_valence_states_at_300_K_per_cm3": 4.7e+19, "valence_top_at": "Γ", "distance_to_the_next_valence_band_eV": 0.87}, "measured": ["Measured on CaO (phase not stated): electron mass 0.5 m_e (700 K, Hall mobility).", "Measured on CaO (phase not stated): electron mass 0.68 m_e (700 to 800 K, polaron, Hall mobility)."], "ground_state": {"method": "r²SCAN", "program": "dft", "energy_above_hull_meV_per_atom": 101, "magnetic_order": "none"}, "notes_on_the_results": {"notes": ["The remaining notes are on the crystal's structure and ground state.", "The crystal lies 101 meV per atom above another structure of this formula, a measured one (COD 9006712) in space group Fm-3m."]}, "run_times": {"this_property": ["r²SCAN single point with band energies, 5 runs (4 atoms, 180 k-points): from 5 s to 6 s (both of those: bands at 320 k-points) on 4 vCPUs (AMD EPYC), summing to 29 s.", "BoltzTraP2, band interpolation and Boltzmann transport (4 atoms, 3 bands, 286 irreducible k-points): 11 s on 4 vCPUs (AMD EPYC).", "Together these used 2.7 vCPU-minutes."]}}